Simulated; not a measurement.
{"formula": "La2RuIr3P4", "space_group": "P-4m2", "property": "surface energy and work function", "of": {"face": "(1 1 2)", "termination": "Ir, with P at 0.10 Å beneath it as cut"}, "method": {"name": "r²SCAN on a slab", "program": "dft", "known_error": "In our r²SCAN tests, work functions were 0.2 eV too low on average and up to 0.7 (37 faces of 16 crystals), and five elements' mean surface energies within 21% of measurement; compounds' are untested."}, "notes": ["The surface stress is rough: in our test on one face of a metal, it went from 0.8 to 1.9 N/m with the mesh and the thickness.", "The cut breaks 11.9 La–Ir (3.22 to 3.35 Å), 11.9 La–P (3.11 to 3.23 Å), 8.9 Ir–P (2.36 to 2.45 Å), 3.0 La–Ru (3.26 Å), 3.0 Ru–Ir (2.98 Å) and 3.0 Ru–P (2.45 Å) bonds per nm², for the two new faces together.", "The slab is bare and stoichiometric. A learned potential (PET-OMat) chose its cut and starting positions, from which r²SCAN relaxed it. A reconstruction may have been missed, and no other thickness was tried.", "The values leave out spin–orbit coupling."], "values": {"surface_energy_J_per_m2": 1.22, "work_function_eV": 3.93, "tensile_surface_stress_averaged_over_directions_N_per_m": 1.7, "outer_atoms_move_out_from_slab_middle_A": {"Ir": -0.23}}, "structure": {"cell": {"a": 4.215, "c": 9.563}, "sites": [["La", "2g", 0, 0.5, 0.2603], ["Ru", "1a", 0, 0, 0], ["Ir", "1b", 0.5, 0.5, 0], ["Ir", "2g", 0, 0.5, 0.6111], ["P", "1c", 0.5, 0.5, 0.5], ["P", "1d", 0, 0, 0.5], ["P", "2g", 0, 0.5, 0.8692]], "relaxed_in": "r²SCAN", "starting_structure": "a calculated one from the Alexandria database", "slab": {"atoms": 50, "thickness_A": 12.6, "surface_cell": {"a": 5.96, "b": 11.27, "gamma": 90.0}}}, "ground_state": {"method": "r²SCAN", "program": "dft", "energy_above_hull_meV_per_atom": 0, "magnetic_order": "none"}, "run_times": {"this_property": ["The learned potential PET-OMat, first guess at the structure, which DFT may not use (10 atoms): 9 s on 4 vCPUs (AMD EPYC).", "The learned potential PET-OMat, screening and relaxations of candidate slabs, 3 runs (at most 112 atoms): from 27 s (1 face) to 2.7 min (13 faces) on 16 vCPUs (Intel Xeon), summing to 3.8 min.", "r²SCAN relaxation in a fixed cell, 4 runs (cell with vacuum): from 32 s (20 atoms, 81 k-points, 5 steps) to 92 s (50 atoms, 28 k-points, 6 steps) on 16 vCPUs (AMD EPYC), summing to 4.0 min.", "r²SCAN single point, 8 runs: from 13 s (10 atoms, 1,183 k-points) to 90 s (10 atoms, 1,300 k-points) on 16 vCPUs, summing to 6.2 min.", "Together these used 3.7 vCPU-hours.", "These runs were for 4 cuts of its faces together."]}}